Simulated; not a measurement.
{"formula": "Bi3B5O12", "space_group": "Pnma", "property": "point defect", "of": {"defect": "Ge on B's site", "site": ["B", "4c", 0.2043, 0.25, 0.9888]}, "method": {"name": "HSE06 supercell at one k-point, with the atoms held where r²SCAN+rVV10 left them after a search in PBEsol, and corrected for its size", "program": "VASP 6.6.1, with our DFT code for the band gap and the permittivities, and pydefect 0.10.1 for the correction"}, "notes": ["Only the nearest neighbours are listed, so longer bonds may be left out.", "In such a compound of Bi, HSE06's gap may be too wide as well as too narrow, and the levels' depths err with it.", "The remaining notes are on the crystal's structure and ground state.", "Without spin–orbit coupling, a wide gap in r²SCAN+rVV10 of an oxide of Bi is typically within about 10% of the measured edge of absorption.", "With spin–orbit coupling a gap in r²SCAN+rVV10 is usually too narrow, so it needn't be nearer the real one than the gap without."], "caution": "Some of these results are doubtful; see the notes after them.", "values": {"host_band_gap_eV": 4.7, "stable_charges": null, "transition_levels": [{"charges": "+1/-1", "above_valence_band_eV": null, "below_conduction_band_eV": null}]}, "structure": {"cell": {"a": 6.524, "b": 7.714, "c": 18.446}, "sites": [["Bi", "4c", 0.0374, 0.25, 0.1857], ["Bi", "8d", 0.0136, 0.5149, 0.5968], ["B", "4c", 0.2043, 0.25, 0.9888], ["B", "4c", 0.3315, 0.25, 0.4812], ["B", "4c", 0.4352, 0.25, 0.6109], ["B", "8d", 0.1285, 0.5954, 0.2313], ["O", "4c", 0.0291, 0.25, 0.0405], ["O", "4c", 0.1378, 0.25, 0.9141], ["O", "4c", 0.1849, 0.25, 0.4265], ["O", "4c", 0.276, 0.25, 0.5532], ["O", "4c", 0.3399, 0.25, 0.1476], ["O", "4c", 0.3789, 0.25, 0.7692], ["O", "8d", 0.1126, 0.5932, 0.1569], ["O", "8d", 0.1488, 0.057, 0.2666], ["O", "8d", 0.1739, 0.5914, 0.5011]], "relaxed_in": "r²SCAN+rVV10", "starting_structure": "a calculated one from the Materials Project"}, "ground_state": {"method": "r²SCAN+rVV10", "program": "our DFT code", "energy_above_hull_meV_per_atom": 16, "magnetic_order": "none"}, "notes_on_the_results": {"notes": ["Charges from +1 to −1 were calculated, in a supercell of 160 atoms whose images lie 10.1 Å apart. There, at one mean-value k-point, away from Γ, VASP relaxed twelve defect structures with PBEsol, and then, with r²SCAN+rVV10, the best at each charge that the defect held. A relaxation stops, often at its first step in the second functional, once it is predicted to gain under 4 meV more in the first or 8 meV in the second, and that gain is counted. One that runs out of steps may have up to 50 meV left. The size correction (after Kumagai and Oba) uses a static permittivity of 9.3 to 16.3 by axis. Of two sites it is on the one that is lowest at a charge of +1, by 0.82 eV in PBEsol. Its other charges were started only there, and on another site its levels may differ. Of the four sites that B has, only three were calculated.", "VASP then ran HSE06 on three of the defect's structures and on the perfect cell, with the atoms held. Those are the states that were stable in r²SCAN or might become so, and the hybrid hasn't tested any other charge. The valence-band top is the perfect cell's highest level, moved by r²SCAN's step from its k-point to the true top, and the gap of 4.7 eV is HSE06's by our DFT code. These values leave out spin–orbit coupling, which narrows the ground state's gap by 0.42 eV.", "The study in r²SCAN has these doubts. At a charge of −1, but for the move of the conduction-band bottom to HSE06's, electrons are bound hardly more deeply than in the perfect crystal, if at all, and may lie on the host. So that charge isn't counted. Whether a charge more negative than +1 is stable isn't known, since that turns on an energy that this method can't give. The hybrid ran only on its structures, so a level beside a charge of −1 isn't settled here either.", "As the Fermi level rises through the gap, the defect's charge seems to go from +1 to −1. (+1/−1) isn't settled, and came out 3.86 eV above the valence-band top and 0.84 eV below the conduction-band bottom. It takes more than one electron at once, but there the charge 0 lies 0.02 eV higher, so near that a negative U isn't shown.", "Counting from the valence-band top, the study from r²SCAN+rVV10's energies, in the same gap, has (+1/−1) at 3.80 eV. Not all of that study's levels are settled.", "At a charge of +1, it has 4 O at 1.75 Å, where B had 4 O at 1.44 to 1.49 Å. At a charge of −1, it has 5 O at 1.74 to 2.03 Å, where B had 4 O at 1.44 to 1.49 Å, and lies 0.5 Å off the site, and one Bi atom has moved 1.1 Å away from the defect's site.", "It didn't settle on every site, so a lower one may have been missed.", "The remaining notes are on the crystal's structure and ground state.", "The ground state's band edges weren't searched for again with spin–orbit coupling, so its gap with that may be too wide."], "on_the_method": {"known_error": "Twenty donors' levels were 0.13 eV from measured ones on average, but the eight deeper than 0.1 eV were 0.3 off and the worst 1.2."}}, "run_times": {"this_property": ["Our DFT code, r²SCAN single point, 2 runs (80 atoms): 17 s (12 k-points) and 36 s (48 k-points) on 16 vCPUs (AMD EPYC).", "Our DFT code, r²SCAN single point with band energies, 3 runs (80 atoms, 12 k-points): from 23 s (bands at 7 k-points) to 51 s (bands at 22 k-points) on 16 vCPUs, summing to 1.7 min.", "Our DFT code, HSE06 single point with band energies (80 atoms, 9 k-points, bands at 5 k-points): 8.7 min on 32 vCPUs (AMD EPYC).", "Our DFT code, r²SCAN single point with band energies (80 atoms, 30 k-points, bands at 4 k-points): 28 s on 16 vCPUs (Intel Xeon Platinum 8375C).", "Our DFT code, r²SCAN DFPT Γ-point phonons, permittivity and Born charges with their ground state (80 atoms, 12 k-points, further k-points of its own for the field's response): 4.8 min on 16 vCPUs (AMD EPYC).", "pydefect, finite-size charge corrections, 13 runs: 2 to 4 s each on 4 vCPUs, summing to 39 s.", "Its runs, timed or not, include those on the perfect crystal, and the semilocal search for the defect's structures."]}}